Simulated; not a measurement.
{"formula": "NiV3O8", "space_group": "P1", "property": "orbital make-up of the electronic states", "method": {"name": "r²SCAN+U (U = 2.4 eV on Ni and 1 eV on V), with Löwdin's projections of the states", "program": "our DFT code", "known_error": "In our tests on eleven compounds of Cr to Ni, VASP's U, which acts on other orbitals than our DFT code's, gave the d states 1 to 9 points more of the valence edge, in one made the lowest empty state another band's, and moved the d states' centre up by up to 0.4 eV and the anion's p down by up to 0.6 in the five where those were compared, while another choice of orbitals often changes a share by 10 to 60% of itself."}, "notes": ["Our DFT code projects the states on free atoms' orbitals, made orthogonal by Löwdin's method, and our own script averages over energy, so counts and shares are approximate.", "A shell's centre is the mean energy of the middle 80% of its filled states, over all its element's atoms, and its marks are the means around their 10% and 90% points. Its count includes its share of the bonds, so a formally empty shell has one too.", "What a shell has below the lowest energy that is counted, as in the 2s bands of N, O and F, is left out, so its count can be short.", "Energies are from the valence-band top, and states are counted down to −12 eV. A shell may have gaps between its marks, so its centre is a mean and needn't be a level. Weight in a distant band can pull a mark far out, and the centre too.", "The U lowers the filled states of the shell that it acts on and raises the empty ones, so these figures depend on its size.", "The shares of the highest filled and the lowest empty state are means over any states that are degenerate with them. Those within 0.3 eV can differ, since a flatter band nearby can outweigh that state.", "The rest of the states lies in shells that aren't named, such as most elements' outer s, or in no orbital, as between the atoms. Most metals' empty p shells aren't projected on, so their neighbours' counts and shares take in part of that weight.", "The remaining notes are on the crystal's structure and ground state.", "In our tests on oxides, the gap in r²SCAN with a U missed measured ones by 0.5 eV on average, and was about as often too wide as too narrow.", "r²SCAN+U can choose the wrong magnetic order, or give one to a crystal that really has none."], "caution": "The crystal's structure or ground state is in some doubt; see the notes after the results.", "values": {"filled_shells": {"Ni 3d": {"electrons_per_atom": 8.1, "centre_eV": -3.19, "lower_mark_eV": -6.1, "upper_mark_eV": -1.3}, "V 3d": {"electrons_per_atom": 2.9, "centre_eV": -4.42, "lower_mark_eV": -6.3, "upper_mark_eV": -1.2}, "O 2p": {"electrons_per_atom": 4.8, "centre_eV": -3.9, "lower_mark_eV": -6.1, "upper_mark_eV": -1.7}}, "shares_within_0.3_eV_of_the_valence_band_top_percent": {"V 3d": 64, "O 2p": 30, "Ni 3d": 4, "the rest": 2}, "shares_within_0.3_eV_of_the_conduction_band_bottom_percent": {"V 3d": 81, "O 2p": 16, "the rest": 2}, "shares_of_the_highest_filled_state_percent": {"V 3d": 64, "O 2p": 30, "Ni 3d": 3, "the rest": 2}, "shares_of_the_lowest_empty_state_percent": {"V 3d": 84, "O 2p": 15, "the rest": 1}, "other_spins_edge_below_the_valence_band_top_eV": 0.72, "other_spins_edge_above_the_conduction_band_bottom_eV": 0.27, "top_and_bottom_have_opposite_spins": false}, "structure": {"cell": {"a": 3.796, "b": 6.261, "c": 6.298, "alpha": 74.3, "beta": 89.87, "gamma": 72.44}, "sites": [["Ni", "1a", 0, 0, 0], ["V", "1a", 0.5795, 0.828, 0.396], ["V", "1a", 0.7534, 0.6079, 0.9815], ["V", "1a", 0.8797, 0.2129, 0.4138], ["O", "1a", 0.0441, 0.9005, 0.3517], ["O", "1a", 0.1702, 0.6491, 0.9855], ["O", "1a", 0.4182, 0.1525, 0.3794], ["O", "1a", 0.5441, 0.9052, 0.0588], ["O", "1a", 0.6432, 0.7034, 0.6805], ["O", "1a", 0.7376, 0.5183, 0.3314], ["O", "1a", 0.8484, 0.3159, 0.0434], ["O", "1a", 0.9219, 0.142, 0.6801]], "relaxed_in": "r²SCAN+U (U = 2.4 eV on Ni and 1 eV on V)", "starting_structure": "a calculated one from the Alexandria database"}, "ground_state": {"method": "r²SCAN+U", "program": "our DFT code", "energy_above_hull_meV_per_atom": 51, "magnetic_order": "ferromagnetic", "kind_of_order_is_decided_in_this_method": false}, "notes_on_the_results": {"notes": ["The remaining notes are on the crystal's structure and ground state.", "The crystal's relaxation began in space group Cm with 12 atoms in the primitive cell, and didn't keep that symmetry.", "The magnetic order is undecided, since the lowest states are too close to rank with confidence.", "The electrons with a U may settle in several states, and this is the lowest that a search found in this cell."]}, "run_times": {"this_property": ["Our DFT code, r²SCAN+U single point with density of states (24 atoms, 100 k-points, 720-point k-mesh for the density of states, spin-polarised): 16 min on 16 vCPUs (AMD EPYC)."]}}